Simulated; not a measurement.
{"formula": "Li2MoO4", "space_group": "R-3", "property": "sound speeds, the Debye temperature, and rough estimates of the thermal conductivity", "method": {"name": "Christoffel's equation for sound, starting from the crystal as relaxed in PBEsol", "program": "dft", "run_in": "PBEsol", "by_quantity": ["Debye temperature, longitudinal speed of sound, transverse speed of sound: PBEsol, from the elastic constants"], "in_general": "The elastic constants, from strained cells in the ground state's own method, give the speeds and the Debye temperature. Cahill's model gives the conductivity of a glass, and Slack's formula a rough one for the crystal, with no scattering calculated and the anharmonicity guessed from Poisson's ratio. In our test on 51 measured crystals, with r²SCAN's elastic constants, Slack's was typically off by a factor of 2.6, either way. The ground state's own program gives the stresses. Our own scripts fit the elastic constants to them, and apply the published formulas."}, "caution": "Some of these results are doubtful; see the notes after them.", "structure": {"cell": {"a": 14.331, "c": 9.551}, "sites": [["Li", "18f", 0.0193, 0.2118, 0.414], ["Li", "18f", 0.023, 0.214, 0.0848], ["Mo", "18f", 0.0194, 0.2148, 0.7495], ["O", "18f", 0.0013, 0.328, 0.7484], ["O", "18f", 0.0876, 0.2136, 0.5956], ["O", "18f", 0.0894, 0.2149, 0.9028], ["O", "18f", 0.0984, 0.2085, 0.2498]], "relaxed_in": "PBEsol", "starting_structure": "a measured one from the Crystallography Open Database"}, "values": {"longitudinal_sound_speed_of_a_polycrystal_in_km/s": 4.62, "shear_sound_speed_of_a_polycrystal_in_km/s": 2.32, "Debye_mean_of_the_sound_speeds_in_km/s": 2.57, "highest_sound_speed_in_any_direction_in_km/s": 5.32, "lowest_sound_speed_in_any_direction_in_km/s": 2.07, "acoustic_impedance_of_a_polycrystal_in_MRayl": 14.1, "Debye_temperature_from_the_elastic_constants_in_K": 321, "least_lattice_thermal_conductivity_at_300_K_by_Cahill's_model_in_W/(m_K)": 0.83, "lattice_thermal_conductivity_at_300_K_by_Slack's_formula_in_W/(m_K)": 0.4}, "notes_on_the_results": {"notes": ["Sound, from the elastic constants by the DFT code's PBEsol: in a polycrystal 4.62 km/s lengthwise and 2.32 in shear, from a bulk modulus of 43.5 GPa, a shear modulus of 16.4 GPa and a density of 3.06 g/cm³. Its acoustic impedance is 14.1 MRayl.", "The three waves' speeds in km/s are 4.58, 2.24 and 2.07 along a; 5.32, 2.23 and 2.23 along c. Over all directions they range from 2.07 to 5.32.", "Debye temperature: 321 K, from a mean speed of 2.57 km/s, which is over the single crystal's directions and weights the slowest waves most.", "Cahill's model gives 0.83 W/(m K) at 300 K for the conductivity that its lattice would have as a glass, which is roughly the least that it could have.", "Slack's formula gives 0.41 W/(m K) at 300 K, for 42 atoms in the primitive cell and a Grüneisen parameter of 1.99, which is only guessed from Poisson's ratio, 0.33. No scattering of phonons was calculated. That is under the value for a glass, so one of the two estimates has failed here."]}, "run_times": {"this_calculation": ["PBEsol relaxation in a fixed cell for the elastic constants, 5 runs (42 atoms, 32 k-points): from 18 s (3 steps) to 36 s (5 steps) on 16 vCPUs, summing to 2.2 min."]}}